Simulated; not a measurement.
{"formula": "HfTi2Te4", "space_group": "C2/m", "property": "magnetic ordering temperature, exchange couplings and magnons", "method": {"name": "r²SCAN linear response, with a classical Monte Carlo", "program": "The DFT code and UppASD 6.0.2"}, "notes": ["The spins are turned slightly, with all the electrons free to relax, and the energy is mapped on E = −Σ J e·e over pairs of unit vectors, so a positive J favours parallel spins.", "The Curie–Weiss temperature is much rougher than an ordering temperature, and can have the wrong sign where couplings compete.", "A coupling's neighbours are the number of such pairs that an atom of its first site has, on average.", "The values leave out spin–orbit coupling.", "The remaining notes are on the crystal's structure and ground state.", "r²SCAN+rVV10 can give a metal moments that are too large, or that the real one lacks, and can choose the wrong order."], "caution": "Some of these results are doubtful; see the notes after them.", "structure": {"cell": {"a": 14.564, "b": 3.927, "c": 7.14, "beta": 119.22}, "sites": [["Hf", "2a", 0, 0, 0], ["Ti", "4i", 0.2459, 0, 0.1984], ["Te", "4i", 0.1119, 0, 0.7647], ["Te", "4i", 0.363, 0, 0.6891]], "relaxed_in": "r²SCAN+rVV10", "starting_structure": "a calculated one from the Alexandria database"}, "values": {"curie_temperature_K": 119, "mean_field_temperature_K": 154, "curie_weiss_temperature_K": 154, "model_keeps_the_order": true, "magnon_bandwidth_meV": 165, "mean_spins_with_what_they_induce_μB": {"Ti": 0.89}, "chief_couplings": [{"pair": "Ti–Ti", "distance_Å": 3.5, "neighbours": 2, "J_meV": 3.56}, {"pair": "Ti–Ti", "distance_Å": 3.93, "neighbours": 2, "J_meV": 2.08}, {"pair": "Ti–Ti", "distance_Å": 4.68, "neighbours": 2, "J_meV": 4.02}, {"pair": "Ti–Ti", "distance_Å": 6.29, "neighbours": 1, "J_meV": -4.91}, {"pair": "Ti–Ti", "distance_Å": 7.41, "neighbours": 2, "J_meV": 4.43}, {"pair": "Ti–Ti", "distance_Å": 7.55, "neighbours": 4, "J_meV": 3.91}, {"pair": "Ti–Ti", "distance_Å": 7.55, "neighbours": 4, "J_meV": -0.4}, {"pair": "Ti–Ti", "distance_Å": 7.85, "neighbours": 2, "J_meV": -2.83}]}, "ground_state": {"method": "r²SCAN+rVV10", "program": "dft", "energy_above_hull_meV_per_atom": 27, "magnetic_order": "ferromagnetic", "kind_of_order_is_decided_in_this_method": false}, "notes_on_the_results": {"notes": ["In this calculation it is a metal. The moment on Hf (0.11 μB) counts as induced, and not as a spin. Induced moments are by Hirshfeld's partitioning.", "All of one atom's couplings add up to: Ti +39.9 meV. The model fades them out between 12 and 24 Å, and each sum is of the faded ones, though the chief couplings are given whole.", "In the model this order is stable against every small turn, so no spiral, canting or other order lies lower.", "Moments this small change their size as they turn, which the model leaves out, so the temperatures may be wrong by a factor of two or more. Couplings that oppose this order cancel 41% of those that favour it. The Monte Carlo's figure is sensitive to errors in that share.", "The magnons are from linear spin-wave theory without anisotropy, and the stiffness D of ħω = Dq² is 546 meV Å², the geometric mean of three principal values that run from 310 to 1600. That is an exchange stiffness A of 2.2 pJ/m. But the long waves depend too much on distant couplings for that to be given as a value. The higher magnons would be broadened by the electrons' spin flips. The model holds these small moments at a fixed size, so its magnons may be far off.", "The response is on a k-mesh of 560 points, with a smearing of 0.1 eV.", "A metal's distant couplings converge slowly. In our test on 142 metals of up to 16 atoms, by the force theorem, a k-mesh 1.5 times as fine, with the couplings faded out by 36 Å, changed the mean-field temperature by a median 1%. It changed those stiffnesses and magnon speeds that we would give as values by a median 3%, and one in ten by over 14%, and it reversed the order's stability against small turns in 9 of the metals.", "The remaining notes are on the crystal's structure and ground state.", "The magnetic order is undecided, since the lowest states are too close to rank with confidence."]}, "run_times": {"this_property": ["r²SCAN single point (7 atoms, 96 k-points, spin-polarised, light settings): 14 s on 4 vCPUs (AMD EPYC).", "r²SCAN single point with exchange couplings (7 atoms, 560 k-points, spin-polarised): 13 min on 16 vCPUs (Intel Xeon).", "UppASD, classical Heisenberg Monte Carlo temperature scan with the model's ground state and spin waves (2 spins and 646 couplings per cell, supercells of some thousands of spins): 4.8 min on 2 vCPUs (AMD EPYC).", "Together these used 3.6 vCPU-hours."]}}